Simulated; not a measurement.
{"formula": "Y(SeO3)F", "space_group": "P2_1/m", "property": "relaxed structure and formation energy", "method": {"name": "r²SCAN", "program": "dft", "known_error": "On oxides and halides in our tests, it missed measured formation enthalpies by 0.07 eV per atom and volumes by 1% on average. Its competing phases and elements may have used one too. Put on one zero, their energies agreed within 0.13 meV per atom in nine of ten, but about one magnetic run in fifty ended in another state."}, "notes": ["A learned potential took the relaxation's first steps, and DFT finished it. No distortion of lower symmetry was looked for, except any that an order of spins or orbitals brings, so the crystal may be unstable against one.", "The hull is built from a list of measured and predicted phases of these elements, in the same method. Most of those were relaxed by a learned potential and then loosely by DFT, which in a few left the potential's cell as it was.", "In our tests the cohesive energies of 22 transition metals missed by 0.4 eV per atom on average, and a compound carries its elements' errors in proportion.", "A label such as O1 counts that element's sites, in the structure's order.", "A real form can lie above another if it is made at high pressure or temperature. DFT can also misrank two forms, as r²SCAN puts rutile above anatase, and hcp Co above bcc.", "The gap in r²SCAN is typically 20 to 30% too narrow, by our tests."], "caution": "Some of these results are doubtful; see the notes after them.", "structure": {"cell": {"a": 4.387, "b": 7.013, "c": 6.562, "beta": 95.62}, "sites": [["Y", "2e", 0.0397, 0.25, 0.1326], ["Se", "2e", 0.8175, 0.25, 0.6486], ["O", "2e", 0.0777, 0.25, 0.4796], ["O", "4f", 0.0564, 0.574, 0.1806], ["F", "2e", 0.5392, 0.25, 0.1412]], "relaxed_in": "r²SCAN", "before_relaxation": {"source": "a calculated one from the Materials Project", "space_group": "P2_1/m", "cell": {"a": 4.384, "b": 7.005, "c": 6.552, "beta": 96.24}, "sites": [["Y", "2e", 0.042, 0.25, 0.1328], ["Se", "2e", 0.8173, 0.25, 0.6454], ["O", "2e", 0.0842, 0.25, 0.481], ["O", "4f", 0.0587, 0.5738, 0.1811], ["F", "2e", 0.542, 0.25, 0.1429]]}}, "values": {"formation_energy_eV_per_atom": -2.576, "energy_above_hull_meV_per_atom": 11, "cohesive_energy_eV_per_atom": 5.25, "band_gap_eV": 4.46, "gap_is_direct": false, "least_direct_gap_eV": 4.57, "density_g_per_cm3": 3.88, "volume_Å3_per_atom": 16.74, "magnetic_order": "none", "dimensions_of_bonding": 3, "is_polar": false, "nearest_neighbours_Å": {"Se–O": 1.67, "Y–F": 2.19}, "neighbours": {"Y": "2 F at 2.19 and 2.20 Å and 5 O (1 at 2.27, 2 at 2.29 and 2 at 2.40 Å) [YF₂O₅ pentagonal bipyramid]", "Se": "3 O (1 at 1.67 and 2 at 1.72 Å) [SeO₃ trigonal pyramid]", "O1": "1 Se at 1.67 Å and 1 Y at 2.27 Å", "O2": "1 Se at 1.72 Å and 2 Y at 2.29 and 2.40 Å", "F": "2 Y at 2.19 and 2.20 Å (177° apart)"}, "shortest_distances_of_other_pairs_Å": {"Y–Y": 3.91}, "lowest_mixture_of_other_formulas": [{"formula": "Y3(SeO3)4F", "space_group": "P6_3", "share_of_atoms": 0.833, "formation_energy_eV_per_atom": -2.207, "structure_is_by_analogy": true}, {"formula": "YF3", "space_group": "Pnma", "share_of_atoms": 0.167, "formation_energy_eV_per_atom": -4.486, "structure_is_from": "the Materials Project"}], "energy_above_that_mixture_meV_per_atom": 11}, "notes_on_the_results": {"notes": ["In a separate calculation of its elastic constants at 0 K, a strain lowered the structure's energy, so it came out mechanically unstable. These values are for it undistorted.", "The formation energy is relative to hcp Y (ferromagnetic in r²SCAN, unlike the real metal; the moments lower it by about 40 meV per atom), trigonal Se, O₂ molecules and F₂ molecules.", "Another structure of this formula, one from the Materials Project in space group P2_1/c, lies 7 meV per atom below the crystal. That structure has a formation energy of −2.584 eV per atom and 13.5 Å³ per atom, and is listed with 24 atoms in its primitive cell. On its own mesh of k-points, that structure's gap is 4.8 eV in r²SCAN. The Materials Project or the COD lists a sample in that space group.", "The relaxed crystal is itself among the listed phases, one from the Materials Project, and the Materials Project or the COD lists a sample in its space group.", "No moments survive from a start with parallel spins.", "The band gap is indirect, from the zone-boundary point k = (0.5, 0, 0) to the zone-boundary point k = (0.5, 0, −0.5). The least direct gap lies at a point near k = (0.48, 0, −0.33). Here k is in the reciprocal axes of the conventional cell."]}, "run_times": {"relaxation_and_ground_state": ["r²SCAN single point, 2 runs (12 atoms): 10 s (48 k-points, spin-polarised) and 16 s (192 k-points) on 4 vCPUs (AMD EPYC).", "r²SCAN relaxation (12 atoms, 48 k-points, 5 steps): 12 s on 4 vCPUs (AMD EPYC).", "r²SCAN single point with band energies (12 atoms, 48 k-points, bands at 118 k-points): 7 s on 16 vCPUs (AMD EPYC).", "r²SCAN single point with band energies, 2 runs (12 atoms, 48 k-points): 10 s (bands at 34 k-points) and 11 s (bands at 53 k-points) on 4 vCPUs (AMD EPYC).", "Together these used 5.8 vCPU-minutes."]}}